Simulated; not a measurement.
{"reaction": "ReO3(OMe) → ReO3 + OMe", "what": "Loss of OMe from methoxotrioxorhenium as a radical, in the gas", "ligands": {"OMe": "methoxo"}, "about": "Each species is calculated as one uncharged molecule in vacuum, in its lowest form found, whatever its form in a real solid, liquid or vapour. Molecules are chosen to fill series, and some have never been made.", "series": ["Loss of X from ReO3X as a radical, in the gas"], "method": {"program": "The DFT code, in Gaussian basis sets, with all electrons and scalar relativity (X2C).", "structures": "Shapes, conformers and spins were searched with the learned potential OrbMol-v2. The lowest few of each spin were then relaxed in PBE0-D3(BJ), which also gave the harmonic vibrations. That used x2c-TZVPPall on C and H, and the energies' basis on other atoms.", "energies": "Single points on those structures, each with a search for lower electronic states, in x2c-TZVPPall (quadruple zeta from K on) with added diffuse functions, and with no counterpoise correction. Open shells are unrestricted, and so is a singlet where that lowers it. Each species has the spin that is lowest in ωB97M-V, which is the main method. ωB97M(2) is a double hybrid. Its second-order term can fail badly for a partly filled d shell, above all in the first row.", "CCSD(T)": "On restricted Hartree–Fock orbitals, in x2c-TZVPPall, plus MP2's change on going to x2c-QZVPPall with added diffuse functions. Hf to Hg instead have cc-pwCVTZ-PP and cc-pwCVQZ-PP, with core potentials. The valence is correlated, with any shells just under it, and the rest is frozen. It isn't extrapolated to a complete basis.", "thermal_terms": "An ideal gas at 1 bar, of rigid rotors with PBE0-D3(BJ)'s unscaled harmonic vibrations. The entropy of modes under about 100 cm⁻¹ is damped by Grimme's formula. Only one conformer counts, so entropies and free energies of floppy molecules are rough. All the methods share these terms, and the spin–orbit shift.", "charges_and_bond_orders": "Intrinsic charges and spin populations come from the DFT code's own form of intrinsic atomic orbitals, and bond orders are Wiberg–Mayer indices in similar orbitals.", "spin_orbit_coupling": "Its shift is that of self-consistent two-component PBE0, in a triple-zeta basis with spin–orbit core potentials on heavy atoms. A light degenerate radical has its first-order lowering instead, and a free F, Cl or Br atom has its hydride's shift plus that lowering (an atom's from the DFT code's built-in PBE atom)."}, "check_against_measurements": "This reaction counts as unchecked, as the check had too few cases like it. On 30 measured transition metals' bond enthalpies (nearly all to F, Cl or methyl, and none of them to Zr or Hf), ωB97M-V is off by a mean of 18 kJ/mol (4.8%), and passes the marks that were set beforehand.", "check_of_the_search": "Of 139 random reactions that were searched again, with 2.5 times the effort and other random starts, 0 of 263 species and 2 of 32 saddles came out over 4 kJ/mol lower. The largest fall in a barrier was 41 kJ/mol (13%). The reaction enthalpies moved by a mean of 0.1 kJ/mol (0.04%). That leaves out 1 whose repeat hadn't ended.", "products_less_reactants": {"enthalpy_at_298_K_kJ_per_mol": {"ωB97M-V": 385.1, "PBE0-D3(BJ)": 388.5, "r²SCAN-D4": 399.3, "ωB97M(2)": 403.6, "CCSD(T)": 400.8}, "agreement": "The 5 values agree on its sign. They span 19 kJ/mol, or 5% of ωB97M-V's.", "its_parts_kJ_per_mol": {"ωB97M-V electronic energy": 402.6, "spin–orbit shift": -2.9, "PBE0-D3(BJ) zero-point energy": -17.5, "heating to 298 K": 2.8}, "PBE0-D3(BJ)_entropy_at_298_K_J_per_mol_K": 167, "ωB97M-V_Gibbs_energy_at_1_bar_kJ_per_mol": {"298 K": 335, "500 K": 300, "700 K": 265}, "D3(BJ)_dispersion's_part_of_PBE0's_value_kJ_per_mol": 8.1}, "the_broken_bond_in_PBE0-D3(BJ)": {"ligand": "OMe", "distances_Å": {"Re–O": 1.838}, "bond_order": 0.84, "relaxed_force_constant_N_per_m": 482, "ligand's_intrinsic_charge_e": -0.29, "ligand's_Bader_charge_e": -0.44, "electronic_energy_to_part_the_unrelaxed_fragments_kJ_per_mol": 425, "their_relaxation_afterwards_kJ_per_mol": {"the rest": -12, "the ligand": -8}}, "ceilings_on_the_rate": {"method": "A rough ceiling, as no path was searched: the equilibrium constant, times the rate at which the two products would rejoin if every collision of hard spheres 5 Å across did so, and at most kT/h. A barrier to rejoining, a change of spin or the need to line up makes the real rate lower, perhaps by powers of ten. It's the forward rate alone, in the high-pressure limit, so a small molecule at a reactor's pressure can be far slower, and a surface far faster. The rates aren't checked against measurements, and an error of 10 kJ/mol changes one 8-fold at 300 °C. The methods share their entropies, whose error can be tenfold too, and isn't in the spread.", "200 °C": {"log10_of_the_rate_per_s": {"ωB97M-V": -23.8, "PBE0-D3(BJ)": -24.2, "r²SCAN-D4": -25.4, "ωB97M(2)": -25.8, "CCSD(T)": -25.5}, "spread_across_methods_in_powers_of_ten": 2.0, "in_ωB97M-V": {"set_by": "the products' parting", "ΔH_kJ_per_mol": 384, "log10_of_the_prefactor_of_exp(−ΔH/RT)_per_s": 18.6}}, "300 °C": {"log10_of_the_rate_per_s": {"ωB97M-V": -16.4, "PBE0-D3(BJ)": -16.7, "r²SCAN-D4": -17.7, "ωB97M(2)": -18.1, "CCSD(T)": -17.8}, "spread_across_methods_in_powers_of_ten": 1.7, "in_ωB97M-V": {"set_by": "the products' parting", "ΔH_kJ_per_mol": 383, "log10_of_the_prefactor_of_exp(−ΔH/RT)_per_s": 18.5}}, "400 °C": {"log10_of_the_rate_per_s": {"ωB97M-V": -11.2, "PBE0-D3(BJ)": -11.4, "r²SCAN-D4": -12.3, "ωB97M(2)": -12.6, "CCSD(T)": -12.4}, "spread_across_methods_in_powers_of_ten": 1.4, "in_ωB97M-V": {"set_by": "the products' parting", "ΔH_kJ_per_mol": 382, "log10_of_the_prefactor_of_exp(−ΔH/RT)_per_s": 18.5}}}, "species": [{"species": "ReO3(OMe)", "name": "methoxotrioxorhenium", "formula": "CH3O4Re", "spin": "singlet", "starts_relaxed": {"by the learned potential": 16, "by DFT, until clearly higher": 1}, "in_PBE0-D3(BJ)": {"bonds_to_the_centre": [{"ligand": "O", "count": 3, "distances_Å": {"Re–O": 1.692}, "bond_order": 1.58, "relaxed_force_constant_N_per_m": 917, "ligand's_intrinsic_charge_e": -0.61}, {"ligand": "OMe", "count": 1, "distances_Å": {"Re–O": 1.838}, "bond_order": 0.84, "relaxed_force_constant_N_per_m": 482, "ligand's_intrinsic_charge_e": -0.29}], "angles_degrees": {"O–Re–O": [108, 109, 111]}, "centre's_charge_e": {"intrinsic": 2.1, "Bader": 2.94}, "dipole_moment_D": 4.14, "highest_filled_level_eV": -9.52, "orbital_gap_eV": 6.84, "zero_point_energy_kJ_per_mol": 136.7, "entropy_at_298_K_J_per_mol_K": 365, "strongest_harmonic_infrared_bands_[cm⁻¹,km/mol]": [[641, 69], [1023, 355], [1061, 171], [1107, 168], [3047, 30]], "atoms_Å": "Re 0.000 0.000 0.000; O 1.199 -0.181 -1.180; O -0.214 1.649 0.311; O 0.429 -0.821 1.414; C -2.320 -0.336 -1.771; O -1.578 -0.712 -0.617; H -2.636 0.705 -1.692; H -3.195 -0.984 -1.815; H -1.715 -0.473 -2.669"}}, {"species": "ReO3", "name": "rhenium trioxide", "formula": "O3Re", "spin": "doublet", "⟨S²⟩_in_ωB97M-V": 0.754, "starts_relaxed": {"by the learned potential": 16, "by DFT, until clearly higher": 5}, "in_PBE0-D3(BJ)": {"bonds_to_the_centre": [{"ligand": "O", "count": 3, "distances_Å": {"Re–O": 1.691}, "bond_order": 1.67, "relaxed_force_constant_N_per_m": 907, "ligand's_intrinsic_charge_e": -0.6}], "angles_degrees": {"O–Re–O": [115]}, "centre's_charge_e": {"intrinsic": 1.79, "Bader": 2.48}, "centre's_intrinsic_spin_population": 0.97, "dipole_moment_D": 1.92, "highest_filled_level_eV": -8.9, "orbital_gap_eV": 3.92, "zero_point_energy_kJ_per_mol": 23.7, "entropy_at_298_K_J_per_mol_K": 299, "strongest_harmonic_infrared_bands_[cm⁻¹,km/mol]": [[189, 18], [332, 2], [1021, 354], [1072, 7]], "atoms_Å": "Re 0.000 0.000 0.000; O 0.429 0.712 -1.473; O 1.288 -0.631 0.896; O -1.385 -0.969 -0.046"}}, {"species": "OMe", "name": "methoxyl radical", "formula": "CH3O", "smiles": "C[O]", "spin": "doublet", "⟨S²⟩_in_ωB97M-V": 0.754}], "run_times": ["search over shapes, conformers and spins, with the learned potential OrbMol-v2, 3 runs (4 to 9 atoms): 16 to 26 s each on 4 vCPUs (AMD EPYC).", "PBE0-D3(BJ) relaxations and vibrations, in the DFT code, 3 runs (4 to 9 atoms): 26 to 444 s each on 4 vCPUs (AMD EPYC).", "single points in four functionals, with PBE0's charges and bond orders, in the DFT code, 3 runs (4 to 9 atoms): 17 to 115 s each on 4 vCPUs (AMD EPYC).", "PBE0 single points without and with spin–orbit coupling, in the DFT code, 3 runs (4 to 9 atoms): 7 to 15 s each on 4 vCPUs (AMD EPYC).", "CCSD(T) in a triple-zeta basis, and MP2 in a quadruple-zeta one, in the DFT code (9 atoms): 112 s on 16 vCPUs (Intel Xeon).", "CCSD(T) in a triple-zeta basis, and MP2 in a quadruple-zeta one, in the DFT code (4 atoms): 109 s on 8 vCPUs (AMD EPYC).", "CCSD(T) in a triple-zeta basis, and MP2 in a quadruple-zeta one, in the DFT code (5 atoms): 16 s on 4 vCPUs (AMD EPYC).", "PBE0-D3(BJ) single points of the two unrelaxed fragments, in the DFT code (4 atoms): 9 s on 4 vCPUs (AMD EPYC)."]}